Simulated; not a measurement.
{"formula": "AgAuGa", "space_group": "P-6m2", "property": "orbital make-up of the electronic states", "method": {"name": "r²SCAN, with Löwdin's projections of the states", "program": "our DFT code", "known_error": "In our tests on 61 crystals, our DFT code and VASP agreed within 0.05 eV on a centre and 1 point on a share nine times in ten, but another choice of orbitals often changes a share by 10 to 60% of itself, and typically moves a centre by 0.1 eV, or by 0.3 for an early metal's d and 0.7 for a metal's p."}, "notes": ["Our DFT code projects the states on free atoms' orbitals, made orthogonal by Löwdin's method, and our own script averages over energy, so counts and shares are approximate.", "A shell's centre is the mean energy of the middle 80% of its filled states, over all its element's atoms, and its marks are the means around their 10% and 90% points. Its count includes its share of the bonds, so a formally empty shell has one too.", "Energies are from the Fermi level, and states are counted down to −12 eV, or −17 for Ga 4s and Ga 4p. A shell may have gaps between its marks, so its centre is a mean and needn't be a level. Weight in a distant band can pull a mark far out, and the centre too.", "Densities of states are of both spins, and are converged to about 5%, except beside narrow peaks and in dips. Those at the Fermi level are averaged over about 0.1 eV, so beside a steep edge they take in its tail.", "The rest of the states lies in shells that aren't named, such as most elements' outer s, or in no orbital, as between the atoms. Most metals' empty p shells aren't projected on, so their neighbours' counts and shares take in part of that weight.", "These states are calculated without spin–orbit coupling, which would split Au 5d."], "structure": {"cell": {"a": 4.492, "c": 2.952}, "sites": [["Ag", "1a", 0, 0, 0], ["Au", "1d", "1/3", "2/3", 0.5], ["Ga", "1f", "2/3", "1/3", 0.5]], "relaxed_in": "r²SCAN", "starting_structure": "a calculated one from the Alexandria database"}, "values": {"filled_shells": {"Ag 4d": {"electrons_per_atom": 9.8, "centre_eV": -5.05, "lower_mark_eV": -6.5, "upper_mark_eV": -3.7}, "Au 5d": {"electrons_per_atom": 9.6, "centre_eV": -5.15, "lower_mark_eV": -6.6, "upper_mark_eV": -3.5}, "Ga 4s": {"electrons_per_atom": 1.4, "centre_eV": -6.61, "lower_mark_eV": -9.6, "upper_mark_eV": -1.4}, "Ga 4p": {"electrons_per_atom": 2.4, "centre_eV": -3.99, "lower_mark_eV": -7.7, "upper_mark_eV": -0.7}}, "states_at_the_fermi_level_per_eV_per_atom": 0.3, "mean_states_per_eV_per_atom_in_ranges_from_the_fermi_level": {"−1.5 to 0 eV": 0.26, "−0.3 to 0 eV": 0.28, "0 to 0.3 eV": 0.31, "0 to 1.5 eV": 0.26}, "shares_at_the_fermi_level_percent": {"Ga 4p": 46, "Au 5d": 13, "Ga 4s": 12, "Ag 4d": 7, "the rest": 22}, "states_at_the_fermi_level_per_eV_per_atom_of_its_element": {"Ag 4d": 0.067, "Au 5d": 0.12, "Ga 4s": 0.11, "Ga 4p": 0.42}}, "ground_state": {"method": "r²SCAN", "program": "our DFT code", "energy_above_hull_meV_per_atom": 54, "magnetic_order": "none"}, "notes_on_the_results": {"notes": ["Within 1.5 eV of the Fermi level the density of states, per eV and atom and averaged over about 0.1 eV, is highest (0.33) at the lower end of that range. Within 1.5 eV of the Fermi level it is lowest (0.22) at −0.70 eV."]}, "run_times": {"this_property": ["Our DFT code, r²SCAN single point with density of states (3 atoms, 972 k-points, 6,358-point k-mesh for the density of states): 26 s on 4 vCPUs (AMD EPYC)."]}}